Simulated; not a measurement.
{"title": "The binding of Mg–B pairs in Cu", "host": {"structure": "face-centred cubic", "space_group": "Fm-3m (225)", "sites_in_the_supercell": 108, "its_shortest_side_Å": 10.7}, "method": "Plane-wave PAW DFT in VASP 6.6.1, at 0 K and with no zero-point energy, in one periodic supercell of the ideal crystal. The learned potential PET-MAD proposed starts, and r²SCAN relaxed them. PBEsol and RPBE are single points on those structures, scaled to each one's own volume, and might themselves prefer others. All three share r²SCAN's corrections for a denser k-mesh and for elastic images. Relaxations were at a fixed lattice, at 420 eV on a 2×2×2 shifted mesh. The pairs' began shaken, and any symmetry that they nearly ended with was then made exact. The guests' values are from final single points at 500 eV, on a 4×4×4 shifted mesh, with Gaussian smearing of 0.2 eV extrapolated to none. The denser mesh is 6×6×6 shifted, with r²SCAN's density held, so VASP warns of its stress and forces, which aren't used. The potential relaxed 33 placings of the pair, and r²SCAN 3 of those: the nearest few, and the potential's lowest. So a lower form, or a bound one further apart, can have been missed. Sites are compared without the correction for images, with a replaced atom going to the bulk. No run with a guest had spin.", "definitions": "A binding energy is the total energy of the two lone guests' cells, less that of the pair's cell and the perfect one, so it's positive where they attract. It's corrected for each cell's elastic energy with its periodic images, by point dipoles in an anisotropic continuum, from r²SCAN's stresses and stiffness in all three methods. Each guest is on the site that r²SCAN found lowest for it alone, of those listed as tried, and may shift in a pair. Only the lowest place of each sort is given, and another, such as a second kind of void, can lie within 0.03 eV. The host lacks only the atoms that the guests replace. No further vacancy, antisite or third guest takes part, and nothing precipitates, though any of those may lie far lower. Spins are collinear, with no spin–orbit coupling. A relaxation volume is that by which the free crystal would swell, and a moment is that in the atom's own sphere. A guest's neighbours are the host's atoms up to 0.35 Å beyond its nearest. A lone guest's offset of under 0.1 Å from its site may only be left from a shaken start.", "lab_check": "Pairs of a substitutional and an interstitial guest missed our mark against measurements. For O with Ti, V and Ta in Nb, r²SCAN binds too weakly by 0.19, 0.14 and 0.24 eV (27, 25 and 80%), so its mean error is 37% of their mean binding, where the mark was 30%. The signs and the order are right. Those measurements (Lauf and Altstetter, Acta Metall. 27, 1979) rest on a model of trapping in alloys of a few per cent. No other host, and no interstitial but O, was checked.", "known_errors": "The cell's size is probably the largest error. Going from 108 to 256 atoms moved r²SCAN's binding energy of the closest pair by 0.004 eV (2%) for Al–Al in Cu and 0.005 (10%) for Cu–Cu in Al, but by 0.08 (48%) for Ti–O in Al, whose greatest fell by 0.06 (60%). So one of under about 0.1 eV may be the cell's, even where the methods agree. Relaxing at the coarser settings can leave 0.02 eV, which is 20% of a weak binding of 0.1 eV. In five cases, denser meshes moved r²SCAN's by up to 0.024 eV (at most 14% of a case's largest), and the other two methods', with the shared correction, by up to 0.04 (at most 42%). In two, a higher cutoff with harder datasets moved them by up to 0.008 eV (5%). Those tests moved a lone guest's relaxation volume by up to 1.3 Å³ (20%). A harder search with the same potential, from another seed, found no lower pair in 6 of 6 cases. All these tests were in Al or Cu, but for one of the self-consistent mesh in Mo. Halving the smearing moves a binding energy by 0.005 eV on average (5% of a weak one), and by up to 0.025. No second code has repeated these values.", "host's_volume_per_atom_Å³": {"r²SCAN": 11.39, "PBEsol": 11.31, "RPBE": 12.41}, "lone_guests_in_r²SCAN": {"Mg": {"site": "in place of Cu", "neighbours_Å": "12 Cu at 2.58", "off_its_site_Å": 0.0, "Bader_charge": 1.53, "principal_elastic_dipoles_eV": [5.0, 5.0, 5.0]}, "B": {"site": "between the sites", "other_sites_tried_eV_above_it": {"in place of Cu": 0.07}, "neighbours_Å": "6 Cu at 1.94", "Bader_charge": -0.25, "relaxation_volume_Å³": 10.2, "principal_elastic_dipoles_eV": [10.4, 10.4, 10.4]}}, "pairs": [{"distance_Å": 2.27, "binding_energy_eV": {"r²SCAN": -0.254, "PBEsol": -0.29, "RPBE": -0.234}, "of_which_the_corrections_eV": {"for_images": 0.028, "to_the_densest_mesh": 0.039}, "r²SCAN": {"shared_neighbours": 4, "host's_largest_move_Å": 0.43, "Mg": {"neighbours_Å": "4 Cu at 2.52, 4 Cu at 2.61, 4 Cu at 2.70", "off_its_site_Å": 0.14, "Bader_charge": 1.54}, "B": {"neighbours_Å": "1 Cu at 1.87, 4 Cu at 1.96", "Bader_charge": -0.36}}}, {"distance_Å": 2.9, "binding_energy_eV": {"r²SCAN": 0.19, "PBEsol": 0.186, "RPBE": 0.164}, "of_which_the_corrections_eV": {"for_images": 0.027, "to_the_densest_mesh": 0.03}, "r²SCAN": {"shared_neighbours": 3, "host's_largest_move_Å": 0.24, "Mg": {"neighbours_Å": "9 Cu at 2.60, 3 Cu at 2.61", "off_its_site_Å": 0.06, "Bader_charge": 1.54}, "B": {"neighbours_Å": "3 Cu at 1.94, 3 Cu at 1.98", "Bader_charge": -0.3}}}, {"distance_Å": 4.07, "binding_energy_eV": {"r²SCAN": 0.004, "PBEsol": 0.0, "RPBE": 0.009}, "of_which_the_corrections_eV": {"for_images": 0.022, "to_the_densest_mesh": 0.025}, "r²SCAN": {"shared_neighbours": 1, "host's_largest_move_Å": 0.2, "Mg": {"neighbours_Å": "1 Cu at 2.54, 1 Cu at 2.55, 4 Cu at 2.57, 1 Cu at 2.58, 3 Cu at 2.59, 2 Cu at 2.61", "off_its_site_Å": 0.04, "Bader_charge": 1.53}, "B": {"neighbours_Å": "1 Cu at 1.93, 3 Cu at 1.94, 2 Cu at 1.95", "Bader_charge": -0.25}}}], "greatest_binding_energy_of_these_eV": {"r²SCAN": 0.19, "PBEsol": 0.186, "RPBE": 0.164}, "the_methods'_agreement": {"the_closest_form": "repels in r²SCAN, PBEsol and RPBE", "each_method's_lowest_form": "attracts in r²SCAN, PBEsol and RPBE", "methods_that_prefer_another_form_than_r²SCAN's_by_over_0.02_eV": "none"}, "pairing_constant": {"about": "The number of pairs over the product of the lone guests' numbers, all three counted per host atom, in a dilute solution at equilibrium. It's summed over the listed forms that bind, each by its number of orientations, and has no vibrational or magnetic entropy, so it's good only to an order of magnitude at best. It's less sure where a lone guest rattles on its site, as F does in Cu, whose 24 orientations could as well count as one. The guests may not move fast enough to reach it.", "log10_at_100_°C": {"r²SCAN": 3.5, "PBEsol": 3.4, "RPBE": 3.1}, "log10_at_400_°C": {"r²SCAN": 2.4, "PBEsol": 2.3, "RPBE": 2.2}}, "atoms_near_r²SCAN's_lowest_pair_Å": "Mg 0.00 0.00 0.00; B 1.67 -1.67 1.67; Cu 1.83 0.25 1.83; Cu 1.83 -1.83 -0.25; Cu -0.25 -1.83 1.83; Cu 1.76 -3.65 1.76; Cu 1.76 -1.76 3.65; Cu 3.65 -1.76 1.76; Cu 1.79 1.89 -0.06; Cu -1.89 0.06 1.79; Cu -0.06 1.89 1.79; Cu 1.79 0.06 -1.89; Cu -1.89 -1.79 -0.06; Cu -0.06 -1.79 -1.89; Cu -1.85 1.85 -0.03; Cu -1.85 0.03 -1.85; Cu -0.03 1.85 -1.85; Cu -0.04 0.04 3.53; Cu 3.53 0.04 -0.04; Cu -0.04 -3.53 -0.04; Cu 3.57 0.05 3.57; Cu -0.05 -3.57 3.57; Cu 3.57 -3.57 -0.05; Cu 3.55 -3.55 3.55", "doubts": ["Some of these results are doubtful; see the notes after them."], "notes_on_the_results": {"doubts": ["For the lone B, a position in place of Cu lies only 0.07 eV higher, so it may be the real one.", "At 4.07 Å, the correction to the densest mesh is over half the size of r²SCAN's binding energy, and a denser one could change it again. The methods share that correction, so their agreement doesn't test it."]}, "run_times": ["a reference's energy against its size, by r²SCAN in VASP (1 atoms): 138 s on 32 vCPUs (AMD EPYC).", "a reference's energy against its size, by PBEsol in VASP (1 atoms): 50 s on 32 vCPUs (AMD EPYC).", "a reference's energy against its size, by RPBE in VASP (1 atoms): 55 s on 32 vCPUs (AMD EPYC).", "a relaxation by r²SCAN at the quick settings, in VASP, 9 runs (108 to 109 atoms): 539 to 4,213 s each on 32 vCPUs (AMD EPYC, Intel Xeon).", "the strained host, for its stiffness, by r²SCAN in VASP, 6 runs (1 atoms): 391 to 592 s each on 32 vCPUs (AMD EPYC).", "tests of the perfect cell for a distortion and a moment, by r²SCAN in VASP (108 atoms): 4,659 s on 32 vCPUs (AMD EPYC).", "a single point by r²SCAN at the final settings, and on a denser mesh with its density held, in VASP, 7 runs (108 to 109 atoms): 1,331 to 16,500 s each on 32 vCPUs (AMD EPYC, Intel Xeon).", "a search with the learned potential PET-MAD, 6 runs: 28 to 178 s each on 8 vCPUs (AMD EPYC, Intel Xeon).", "a single point by PBEsol at the final settings, in VASP, 6 runs (108 to 109 atoms): 366 to 1,626 s each on 32 vCPUs (AMD EPYC, Intel Xeon).", "a single point by RPBE at the final settings, in VASP, 6 runs (108 to 109 atoms): 449 to 2,711 s each on 32 vCPUs (AMD EPYC, Intel Xeon)."]}